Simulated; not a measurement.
{"formula": "ZnGaAlTe2Se2", "space_group": "P1", "property": "Bader charges", "method": {"name": "r²SCAN+rVV10, with Bader's analysis of the density", "program": "our DFT code", "known_error": "In our tests on over 100 crystals, our DFT code's and VASP's mean charges of an element differed by 0.01 e in the median, and by about 0.3 e at most, in perchlorates, where our DFT code's match a calculation with all the electrons."}, "notes": ["A Bader charge is not an oxidation state: in a salt it's usually smaller, and in an alloy it also counts how the atoms share the space.", "Our own script averages the atoms' charges, and gives any maximum of the density on a bond between two like atoms of a non-metal or metalloid to those atoms.", "The values leave out spin–orbit coupling.", "The remaining notes are on the crystal's structure and ground state.", "The gap in r²SCAN+rVV10 is typically 20 to 30% too narrow, by our tests.", "With spin–orbit coupling a gap in r²SCAN+rVV10 is usually too narrow, so it needn't be nearer the real one than the gap without."], "structure": {"cell": {"a": 5.723, "b": 5.797, "c": 6.937, "alpha": 113.61, "beta": 113.95, "gamma": 90.07}, "sites": [["Zn", "1a", 0, 0, 0], ["Ga", "1a", 0.2709, 0.7668, 0.4972], ["Al", "1a", 0.4984, 0.5383, 0.9952], ["Te", "1a", 0.1018, 0.1502, 0.7266], ["Te", "1a", 0.8674, 0.3909, 0.2687], ["Se", "1a", 0.3927, 0.8989, 0.2526], ["Se", "1a", 0.6297, 0.6305, 0.741]], "relaxed_in": "r²SCAN+rVV10", "starting_structure": "a calculated one from the Open Quantum Materials Database"}, "values": {"mean_charges_e": {"Zn": 0.7, "Ga": 0.89, "Al": 2.11, "Te": -0.81, "Se": -1.04}, "mean_basin_volumes_Å3": {"Zn": 15.8, "Ga": 16.2, "Al": 7.3, "Te": 40.6, "Se": 34.2}}, "ground_state": {"method": "r²SCAN+rVV10", "program": "our DFT code", "energy_above_hull_meV_per_atom": 45, "magnetic_order": "none"}, "run_times": {"this_property": ["Our DFT code, r²SCAN+rVV10 single point with Bader charges (7 atoms, 240 k-points): 24 s on 16 vCPUs (AMD EPYC)."]}}